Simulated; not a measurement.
{"formula": "KLiCrCl6", "space_group": "C2", "property": "band gap", "method": {"name": "HSE06, without phonons or spin–orbit coupling", "program": "dft", "known_error": "In our tests on 44 magnetic insulators of 3d metals, HSE06 missed the measured gap, mostly an edge of absorption, by 0.7 eV on average, and was usually too wide."}, "notes": ["The least direct gap is taken within one spin.", "HSE06 can hold up moments and open a false gap in a compound that is really a metal, as many with one d electron or a mixed valence are.", "Coordinates of k are in the reciprocal axes of the conventional cell.", "The remaining notes are on the crystal's structure and ground state.", "r²SCAN+U+rVV10 can choose the wrong magnetic order, or give one to a crystal that really has none.", "With a U, an order of the d orbitals can distort a crystal far more than it really does."], "caution": "The crystal's structure or ground state is in some doubt; see the notes after the results.", "structure": {"cell": {"a": 6.303, "b": 10.709, "c": 6.766, "beta": 90.03}, "sites": [["K", "2a", 0, 0, 0], ["Li", "2b", 0, 0.6705, 0.5], ["Cr", "2b", 0, 0.335, 0.5], ["Cl", "4c", 0.1373, 0.4897, 0.6954], ["Cl", "4c", 0.1715, 0.1873, 0.6978], ["Cl", "4c", 0.21, 0.8186, 0.7034]], "relaxed_in": "r²SCAN+U+rVV10 (U = 1 eV on Cr)", "starting_structure": "a calculated one from the Alexandria database"}, "values": {"band_gap_eV": 1.28, "gap_type": "indirect", "valence_top_at": "Γ", "conduction_bottom_at": "zone-boundary point k = (0.5, 0.5, −0.5)", "least_direct_gap_eV": 1.34, "least_direct_gap_at": "Γ", "sizes_of_the_largest_moments_within_atomic_spheres_μB": {"Cr": 2.08}}, "ground_state": {"method": "r²SCAN+U+rVV10", "program": "dft", "energy_above_hull_meV_per_atom": 116, "band_gap_eV": 0.15, "magnetic_order": "ferromagnetic", "kind_of_order_is_decided_in_this_method": false}, "notes_on_the_results": {"notes": ["Both edges belong to the majority spin.", "The remaining notes are on the crystal's structure and ground state.", "The crystal's relaxation began in space group P312 with 9 atoms in the primitive cell, and didn't keep that symmetry.", "The magnetic order is undecided, since the lowest states are too close to rank with confidence."]}, "run_times": {"this_property": ["HSE06 single point with band energies, 2 runs (9 atoms, 32 k-points, spin-polarised): 41 s (bands at 4 k-points) and 43 s (bands at 5 k-points) on 16 vCPUs (Intel Xeon)."]}}